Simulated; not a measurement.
{"formula": "PdN2O2", "space_group": "R-3m", "property": "relaxed structure and formation energy", "method": {"name": "r²SCAN+rVV10", "program": "dft", "known_error": "On layered crystals in our tests, it missed measured formation enthalpies by 0.08 eV per atom and volumes by 1.9% on average. Its competing phases and elements may have used any of our builds. Put on one zero, their energies agreed within 0.13 meV per atom in nine of ten, but about one magnetic run in fifty ended in another state."}, "notes": ["A learned potential took the relaxation's first steps, and DFT finished it. No distortion of lower symmetry was looked for, except any that an order of spins or orbitals brings, so the crystal may be unstable against one.", "The hull is built from a list of measured and predicted phases of these elements, in the same method. Most of those were relaxed by a learned potential and then loosely by DFT, which in a few left the potential's cell as it was.", "In our tests the cohesive energies of 22 transition metals missed by 0.4 eV per atom on average, and a compound carries its elements' errors in proportion.", "The formation energy is relative to fcc Pd (ferromagnetic in r²SCAN+rVV10, unlike the real metal; the moments lower that metal by about 10 meV per Pd atom), N₂ molecules and O₂ molecules.", "Our list of phases has no other structure of this formula, so none was compared.", "In our tests on compounds of Rh, Ir, Pd, Pt or Au with oxygen or a halogen, the gap in r²SCAN+rVV10 was typically 30 to 50% narrower than HSE06's, which may itself be too wide."], "structure": {"cell": {"a": 3.072, "c": 24.232}, "sites": [["Pd", "3a", 0, 0, 0], ["N", "6c", 0, 0, 0.4774], ["O", "6c", 0, 0, 0.2939]], "relaxed_in": "r²SCAN+rVV10", "before_relaxation": {"source": "a calculated one from the Alexandria database", "space_group": "R-3m", "cell": {"a": 3.141, "c": 27.393}, "sites": [["Pd", "3a", 0, 0, 0], ["N", "6c", 0, 0, 0.4797], ["O", "6c", 0, 0, 0.2983]]}}, "values": {"formation_energy_eV_per_atom": -0.268, "energy_above_hull_meV_per_atom": 71, "cohesive_energy_eV_per_atom": 4.21, "band_gap_eV": 1.62, "gap_is_direct": false, "least_direct_gap_eV": 2.16, "density_g_per_cm3": 4.19, "volume_Å3_per_atom": 13.2, "magnetic_order": "none", "dimensions_of_bonding": 2, "is_polar": false, "nearest_neighbours_Å": {"N–N": 1.09, "Pd–O": 2.01}, "neighbours": {"Pd": "6 O at 2.01 Å [PdO₆ octahedron, angles 81 to 99°]", "N": "1 N at 1.09 Å", "O": "3 Pd at 2.01 Å"}, "shortest_distances_of_other_pairs_Å": {"Pd–Pd": 3.07}, "lowest_mixture_of_other_formulas": [{"formula": "Pd(NO3)2", "space_group": "P2_1/c", "share_of_atoms": 0.36, "formation_energy_eV_per_atom": -0.355, "structure_is_from": "the Materials Project"}, {"formula": "N2", "space_group": "P4_2/mnm", "share_of_atoms": 0.32, "formation_energy_eV_per_atom": -0.047, "structure_is_from": "the Materials Project"}, {"formula": "PdO", "space_group": "P4_2/mmc", "share_of_atoms": 0.32, "formation_energy_eV_per_atom": -0.611, "structure_is_from": "the Materials Project"}], "energy_above_that_mixture_meV_per_atom": 71}, "notes_on_the_results": {"notes": ["Through its 6 O, Pd shares edges with 6 Pd. That count leaves out N.", "The strongest bonds, judged by their lengths, form layers and separate N₂ groups, and the shortest contact between those is N–N at 3.07 Å. That joins two of one kind of part, and not parts of different kinds.", "No moments survive from a start with parallel spins.", "The band gap is indirect, from a point near k = (0.07, 0, 0) to a point near k = (0, 0.33, 0.51). The least direct gap lies at a point near k = (0, 0.23, 0.44). Here k is in the reciprocal axes of the conventional cell."]}, "run_times": {"relaxation_and_ground_state": ["The learned potential PET-MAD, first guess at the structure, which DFT may not use (5 atoms): 18 s on 4 vCPUs (AMD EPYC).", "r²SCAN+rVV10 single point (5 atoms, 128 k-points, spin-polarised): 8 s on 4 vCPUs (AMD EPYC).", "r²SCAN+rVV10 relaxation, 3 runs (5 atoms): from 6 s (169 k-points, 2 steps) to 10 s (128 k-points, 9 steps) on 4 vCPUs (AMD EPYC), summing to 24 s.", "r²SCAN+rVV10 single point with band energies, 3 runs (5 atoms, 169 k-points): from 5 s (bands at 33 k-points) to 7 s (bands at 22 k-points) on 4 vCPUs (AMD EPYC), summing to 18 s.", "Together these used 4.5 vCPU-minutes."]}}